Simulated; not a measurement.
{"formula": "Ag3ZnIn2", "space_group": "C2/c", "property": "plasma frequency and Fermi velocity", "method": {"name": "r²SCAN", "program": "The DFT code and BoltzTraP2 26.3.1", "known_error": "In our tests on 28 metals, its plasma frequencies missed the measured ones by 13% in the median and were mostly too high, most of all in the magnets Fe and FeSn, at 1.7 and 2.6 times the measured."}, "notes": ["BoltzTraP2 interpolated the bands from 5762 irreducible k-points. The sums over the Fermi surface are at 300 K, without spin–orbit coupling. The plasma frequency is Drude's, unscreened. All electrons are taken to have one mean free path λ, which isn't calculated. Correlations that make electrons heavier are left out."], "structure": {"cell": {"a": 7.281, "b": 7.26, "c": 9.256, "beta": 111.15}, "sites": [["Ag", "4e", 0, 0.1731, 0.25], ["Ag", "8f", 0.1954, 0.4173, 0.0657], ["Zn", "4e", 0, 0.5406, 0.25], ["In", "8f", 0.1136, 0.1605, 0.6029]], "relaxed_in": "r²SCAN", "starting_structure": "a calculated one from the Alexandria database"}, "values": {"plasma_frequency_eV": 5.88, "rms_fermi_velocity_1e5_m_per_s": 9.82, "resistivity_times_mean_free_path_1e-16_ohm_m2": 14.9, "lowest_plasma_frequency_eV": 5.46, "highest_plasma_frequency_eV": 6.17, "resistivity_times_mean_free_path_along_best_axis_1e-16_ohm_m2": 13.9, "resistivity_times_mean_free_path_along_worst_axis_1e-16_ohm_m2": 16.8}, "ground_state": {"method": "r²SCAN", "program": "dft", "energy_above_hull_meV_per_atom": 49, "magnetic_order": "none"}, "notes_on_the_results": {"notes": ["The plasma frequency is 6.17 eV at 12° from a, 5.98 along b and 5.46 at 12° from the normal to the ab plane, with a root mean square of 5.88. On their own k-mesh, these sums have 0.26 states per eV and atom at the Fermi level.", "The resistivity times λ is 13.9 × 10⁻¹⁶ Ω m² at 7° from a, 14.4 along b and 16.8 at 7° from the normal to the ab plane, with a harmonic mean of 14.9."]}, "run_times": {"this_property": ["r²SCAN single point with band energies, 15 runs (12 atoms, 243 k-points): from 12 s (bands at 115 k-points) to 52 s (bands at 960 k-points) on 16 vCPUs (AMD EPYC), summing to 9.2 min.", "BoltzTraP2, band interpolation and Boltzmann transport, 4 runs (12 atoms, 6 bands): from 12 s (741 irreducible k-points) to 34 s (1,946 irreducible k-points) on 4 vCPUs (AMD EPYC), summing to 76 s.", "BoltzTraP2, band interpolation and Boltzmann transport (12 atoms, 6 bands, 5,762 irreducible k-points): 97 s on 32 vCPUs (Intel Xeon).", "Together these used 3.4 vCPU-hours."]}}